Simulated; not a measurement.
{"formula": "CH10AlFN2O6P2", "space_group": "Cmcm", "property": "point defect", "of": {"defect": "O vacancy", "site": ["O", "16h", 0.0807, 0.1639, 0.5701]}, "method": {"name": "DD-RSH-CAM supercell at one k-point, with the atoms held where r²SCAN+rVV10 left them after a search in PBEsol, and corrected for its size", "program": "VASP 6.6.1, with our DFT code for the band gap and the permittivities, and pydefect 0.10.1 for the correction", "known_error": "Seven anion vacancies' levels were 0.2 eV from measured ones on average."}, "notes": ["In our tests on nine oxides of Zn, Cd or main-group metals, DD-RSH-CAM's gap was always wider than the measured one, by 0.7 eV on average. So this gap may be too wide, and levels may lie nearer one edge or both than is given.", "The remaining notes are on the crystal's structure and ground state.", "The gap in r²SCAN+rVV10 is typically 20 to 30% too narrow, by our tests."], "caution": "Some of these results are doubtful; see the notes after them.", "values": {"host_band_gap_eV": 10.11, "stable_charges": [2, 1, 0], "further_charges_may_be_stable": true, "transition_levels": [{"charges": "+2/+1", "above_valence_band_eV": 3.49, "below_conduction_band_eV": 6.62}, {"charges": "+1/0", "above_valence_band_eV": 4.83, "below_conduction_band_eV": 5.28}]}, "structure": {"cell": {"a": 16.613, "b": 7.374, "c": 7}, "sites": [["N", "8g", 0.1782, 0.238, 0.25], ["H", "8f", 0, 0.5167, 0.6261], ["H", "8g", 0.1764, 0.3792, 0.25], ["H", "8g", 0.2373, 0.1919, 0.25], ["H", "16h", 0.1477, 0.1944, 0.1301], ["Al", "4a", 0, 0, 0], ["C", "4c", 0, 0.5726, 0.25], ["P", "8g", 0.0885, 0.7166, 0.25], ["O", "8g", 0.1652, 0.6086, 0.25], ["O", "16h", 0.0807, 0.1639, 0.5701], ["F", "4c", 0, 0.0935, 0.25]], "relaxed_in": "r²SCAN+rVV10", "starting_structure": "a measured one from the Crystallography Open Database"}, "ground_state": {"method": "r²SCAN+rVV10", "program": "our DFT code", "energy_above_hull_meV_per_atom": 0, "magnetic_order": "none"}, "notes_on_the_results": {"notes": ["Charges from +2 to 0 were calculated, in a supercell of 92 atoms whose images lie 9.1 Å apart. There, at one mean-value k-point, away from Γ, VASP relaxed eight defect structures with PBEsol, and then, with r²SCAN+rVV10, the best at each charge that the defect held. A relaxation stops, often at its first step in the second functional, once it is predicted to gain under 4 meV more in the first or 8 meV in the second, and that gain is counted. One that runs out of steps may have up to 50 meV left. The size correction (after Kumagai and Oba) uses a static permittivity of 4.6 to 5.6 by axis. Of two sites it is on the one that is lowest at a charge of +2, by 0.49 eV in PBEsol. Its other charges were started only there, and on another site its levels may differ.", "VASP then ran DD-RSH-CAM on three of the defect's structures and on the perfect cell, with the atoms held. Those are the states that were stable in r²SCAN or might become so, and the hybrid hasn't tested any other charge. The valence-band top is the perfect cell's highest level, moved by r²SCAN's step from its k-point to the true top, and the gap of 10.1 eV is DD-RSH-CAM's by our DFT code. DD-RSH-CAM's share of exact exchange falls from 100% at short range to 43% at long range, which is the inverse of the crystal's electronic permittivity, and is half way between at 0.4 Å.", "As the Fermi level rises through the gap, the defect's charge goes from +2 to +1, then 0. (+2/+1) lies 3.49 eV above the valence-band top and 6.62 eV below the conduction-band bottom. (+1/0) lies 4.83 eV above the valence-band top and 5.28 eV below the conduction-band bottom. No negative state was found to be stable in the gap.", "Counting from the valence-band top, the study from r²SCAN+rVV10's energies, in HSE06's gap of 7.3 eV, has (+2/+1) at 1.68 eV; (+1/0) at 2.76 eV. That puts (+2/+1) 5.66 eV and (+1/0) 4.58 eV below HSE06's conduction-band bottom.", "At a charge of +2, its nearest P (at first 1.54 Å away) moves about 0.65 Å outwards, its nearest H (at first 1.80 Å away) moves about 0.15 Å outwards, and its nearest Al (at first 1.87 Å away) moves about 0.2 Å outwards. At a charge of +1, with one unpaired electron and 82% of the atoms' spin on one P and two O, its nearest P (at first 1.54 Å away) moves about 0.1 Å outwards, its nearest H (at first 1.80 Å away) moves about 0.05 Å outwards, and its nearest Al (at first 1.87 Å away) moves about 0.25 Å outwards. At a charge of 0, its nearest P (at first 1.54 Å away) moves about 0.4 Å inwards, its nearest H (at first 1.80 Å away) moves by under 0.05 Å on average, and its nearest Al (at first 1.87 Å away) moves by under 0.05 Å on average.", "At a charge of +1, DD-RSH-CAM leaves a force of 2.3 eV/Å, net of any in the perfect cell, on an atom, so that state might gain up to some tenths of an eV by relaxing.", "No run was made at a negative charge, since the search stops where PBEsol shows no level of the defect's own for more electrons, so such a state isn't ruled out."]}, "run_times": {"this_property": ["Our DFT code, r²SCAN DFPT permittivity and Born charges with their ground state (46 atoms, 24 k-points, further k-points of its own for the field's response): 17 s on 16 vCPUs (AMD EPYC).", "Our DFT code, RPA@r²SCAN dielectric matrix at one q-point with its ground state (46 atoms, 4 k-points, 1,789 empty bands, 150 eV screening cutoff): 2.7 min on 16 vCPUs (Intel Xeon).", "Our DFT code, DD-RSH-CAM single point (46 atoms, 3×3×3 k-mesh): 86 s on 16 vCPUs (Intel Xeon).", "Our DFT code, DD-RSH-CAM's screened stand-in single point with band energies (46 atoms, 3×3×3 k-mesh, bands at 2 k-points): 2.0 min on 16 vCPUs (Intel Xeon).", "Our DFT code, r²SCAN single point (46 atoms, 24 k-points): 11 s on 4 vCPUs (AMD EPYC).", "Our DFT code, r²SCAN single point (46 atoms, 90 k-points): 11 s on 16 vCPUs (AMD EPYC).", "Our DFT code, r²SCAN single point with band energies, 2 runs (46 atoms, 24 k-points): 8 s (bands at 18 k-points) and 11 s (bands at 33 k-points) on 16 vCPUs (AMD EPYC).", "Our DFT code, HSE06 single point with band energies (46 atoms, 3×3×3 k-mesh, bands at 2 k-points): 2.1 min on 16 vCPUs (AMD EPYC).", "Our DFT code, r²SCAN single point with band energies (46 atoms, 48 k-points, bands at 4 k-points): 8 s on 16 vCPUs (AMD EPYC).", "Our DFT code, r²SCAN DFPT Γ-point phonons, permittivity and Born charges with their ground state (46 atoms, 24 k-points, further k-points of its own for the field's response): 65 s on 16 vCPUs (AMD EPYC).", "pydefect, finite-size charge corrections, 9 runs: 2 to 4 s each on 4 vCPUs, summing to 23 s.", "Its runs, timed or not, include those on the perfect crystal, and the semilocal search for the defect's structures."]}}